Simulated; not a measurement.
{"step": "Al(C2H5)(acac)* → Al(acac)* + C2H5*", "abbreviations": {"acac": "acetylacetonate, C5H7O2"}, "face": "Ni₂Al₃(10-11)", "about": "Part of a network of reactions for the thermal atomic layer deposition of Ni2Al3 on itself. The slab was cut from the crystal at rev-vdW-DF2's lattice (a = 4.023, c = 4.895 Å), and is 8.5 Å thick, with its lowest 56% of atoms held and Al outermost. In rev-vdW-DF2 it had the lowest surface energy of 27 endings of 9 low-index faces that aren't polar, each in its smallest cell, at chemical potentials midway between those of the film's equilibria with its two neighbouring solids. In rev-vdW-DF2's tests of this slab with Cl, CO and an adatom, a finer k-mesh than the energies' moved an energy of adsorption by up to 0.01 eV (0.9%), a wider cell (where the site was the same) by 0.01 eV (0.9%), and more held layers by 0.04 eV (2.9%), where the percentages are of those energies' mean size.", "method": "Plane-wave PAW DFT in our DFT code. rev-vdW-DF2 made the structures and vibrations, from starts that learned potentials proposed, and r²SCAN+rVV10, optB88-vdW and RPBE are single points on those structures. optB88-vdW is close kin to rev-vdW-DF2, so their agreement shows little, and RPBE has no dispersion, so it binds large fragments too weakly. A star marks what is adsorbed. Each fragment is alone in its cell on a clean face, where a film that grows is crowded and rough. Energies are electronic, with no zero-point energy unless they say so. The slab is Al96Ni48, with its lowest 80 atoms held, in a cell of 1.93 nm² by 27.5 Å, with a dipole correction. Its k-mesh is 2×2 shifted for structures and 3×3 for energies, which are extrapolated from a Gaussian smearing of 0.2 eV. Each energy had a search for lower electronic states. rev-vdW-DF2's also tested for a magnet, and the other methods have spin only where it found one. Wavenumbers are with the slab held still, so by the reduced mass the stretch of a bond to one of its atoms is too low, by up to about half where that atom is much the lighter. Reactants and products are each at their lowest found, and apart, from runs that aren't among those timed here. Atoms count as bonded within 1.22 times the sum of their covalent radii plus 0.1 Å, and hollows of different stacking aren't told apart.", "search": "The learned potential PET-MAD began 18 scans and 40 guesses with the bonds half made, and refined the lowest, which it also tried at 24 other places. Another learned potential climbed from 32 copies of the lowest tops. A second search began from a low pose of Al(C2H5)(acac)* that DFT had relaxed. DFT tried 5 of the lowest paths, and a lower one may exist. Moves between sites and conformers are taken to be faster than the step. One calculator jumped between all these structures, which is the likely cause of any warning on its trajectory's energy.", "known_errors": ["Against 15 barriers of small molecules on Ru, Rh, Ir and NiAl, derived from measurements (three are those of functionals that match molecular beams, one of them RPBE), the mean absolute error was 0.41 eV (46% of the mean size) in rev-vdW-DF2, 0.50 (55%) in r²SCAN+rVV10, 0.35 (39%) in optB88-vdW and 0.16 (18%) in RPBE. On average rev-vdW-DF2 put the 7 from the gas 0.56 eV (77%) too low, the 5 splittings on the surface 0.29 eV (31%) too low and the 3 recombinations 0.28 eV (22%) too high. In rev-vdW-DF2, 29 differences between them of over 0.2 eV (0.87 on average) were 58% off, and 86% had the right sign. So rev-vdW-DF2 missed our pass mark (0.2 eV and 25%, with differences under 50% off and 85% right in sign). RPBE met it. Trends between faces are barely tested. No measured case had a halogen, a precursor or a large ligand, or was on Mo or a silicide.", "In all 26 whole reactions that were checked against tabulated enthalpies (of metal halides, carbonyls and RuO₄), all four methods put the way from the gaseous precursor to the film too far uphill, by a mean 1.6 to 1.9 eV a molecule (47% to 57% of the mean size). Their spread doesn't show this error, and how it's shared among the steps is unknown.", "A random 162 steps were searched again on PET-MAD alone, about three times as hard and from another seed. In rev-vdW-DF2 its top was over 0.1 eV lower (about 14% of a typical barrier) in 24, and that much higher in 11. Only 10 of the lower ones were converged saddles that lead to the products, and those were at most 0.5 eV lower.", "As a test of the program alone, VASP made r²SCAN+rVV10 single points on the same structures for 1099 steps of smaller fragments without spin. Its barriers differed from our DFT code's by a mean 0.004 eV (0.6% of their mean size), and by at most 0.03."], "outcome": "The top is a saddle that was converged on DFT's forces, with a negative curvature along its mode. DFT relaxations from its two sides gave the structures before and after it. Those could stop at 0.05 eV/Å, so either may be a shelf and no true minimum.", "top_above_the_reactants_eV": {"rev-vdW-DF2": 0.77, "r²SCAN+rVV10": 0.71, "optB88-vdW": 0.87, "RPBE": 1.01, "range": "0.30 eV, 36% of their mean size (0.16 eV without RPBE)"}, "reaction_energy_eV": {"rev-vdW-DF2": 0.28, "r²SCAN+rVV10": 0.42, "optB88-vdW": 0.27, "RPBE": 0.46, "range": "0.19 eV, 53% of their mean size (0.15 eV without RPBE)", "signs": "agree"}, "rates": {"about": "By transition-state theory, at kT/h over the highest in free energy of the top and the two sides, with no tunnelling, diffusion or count of equivalent paths. Where two fragments meet, a constant is per site, and is to be multiplied by both coverages. The adsorbate's atoms vibrate harmonically on a rigid slab, with imaginary modes and those under 50 cm⁻¹ raised to that, which understates the entropy of what is loosely bound.", "°C": [200, 300, 400], "forward": {"rev-vdW-DF2_zero_point_change_to_the_top_eV": -0.03, "rev-vdW-DF2_prefactor_over_the_top_at_300_°C_per_s": "3.3e+11", "log10_rate_constant_per_s": {"rev-vdW-DF2": [3.6, 5.0, 5.9], "r²SCAN+rVV10": [4.2, 5.5, 6.4], "optB88-vdW": [2.6, 4.1, 5.2], "RPBE": [1.1, 2.9, 4.2], "range": [3.1, 2.6, 2.2], "range_without_RPBE": [1.6, 1.4, 1.2]}}, "backward": {"rev-vdW-DF2_zero_point_change_to_the_top_eV": 0.02, "rev-vdW-DF2_prefactor_over_the_top_at_300_°C_per_s": "2.8e+11", "log10_rate_constant_per_s": {"rev-vdW-DF2": [6.0, 7.0, 7.6], "r²SCAN+rVV10": [8.3, 8.8, 9.2], "optB88-vdW": [4.9, 6.1, 6.8], "RPBE": [5.4, 6.5, 7.2], "range": [3.4, 2.7, 2.4], "range_without_RPBE": [3.4, 2.7, 2.4]}}}, "in_rev-vdW-DF2": {"apart": {"Al(C2H5)(acac)*": "Al to 2 Al; C to 1 Al; O to 1 Al (×2)", "Al(acac)*": "Al to 2 Al; O to 1 Al (×2); C to 1 Al", "C2H5*": "C to 1 Al"}, "along_the_path": {"before": {"eV_against_the_top_on_the_structures_mesh": -0.78, "parting_Al1–C2_Å": 1.97, "bonded": "Al to 2 Al; C to 1 Al; O to 1 Al (×2)"}, "top": {"eV_against_the_top_on_the_structures_mesh": 0.0, "parting_Al1–C2_Å": 2.46, "bonded": "Al to 4 Al and 1 Ni; C to 1 Al (×2); O to 1 Al (×2)"}, "after": {"eV_against_the_top_on_the_structures_mesh": -0.19, "parting_Al1–C2_Å": 3.26, "bonded": "Al to 2 Al; C to 1 Al (×2); O to 1 Al (×2)"}}, "at_the_top": {"bonds_to_the_slab_Å": {"Al1–Al(s)": [2.61, 2.61, 2.69, 2.83], "Al1–Ni(s)": [2.65], "C2–Al(s)": [2.13], "C13–Al(s)": [2.14], "O14–Al(s)": [1.9], "O22–Al(s)": [1.94]}, "own_bonds_Å": {"Al1–C2": 2.46, "C2–C5": 1.53, "C9–C13": 1.52, "Al1–O14": 1.86, "C13–O14": 1.49, "C13–C15": 1.48, "C15–C17": 1.35, "C17–C18": 1.49, "Al1–O22": 1.85, "C17–O22": 1.41}, "bader_charge_e": -1.95, "bader_charges_e": {"Al1": 1.44, "C2": -0.68, "C5": 0.02, "C9": 0.03, "C13": -0.11, "O14": -1.43, "C15": -0.04, "C17": 0.38, "C18": 0.04, "O22": -1.46}, "work_function_eV": {"clean": 3.88, "with_it": 3.55}, "d_band_centre_of_the_bonded_atoms_when_clean_eV": -2.15, "largest_move_of_a_slab_atom_Å": 0.53, "wavenumbers_cm-1": "64 86 93 105 129 148 179 194 197 213 229 236 241 254 258 312 341 359 372 385 415 469 517 543 571 572 695 742 817 861 872 924 937 978 989 1009 1017 1052 1137 1164 1172 1181 1277 1338 1347 1359 1374 1410 1416 1422 1431 1436 1441 1631 2692 2870 2901 2911 2928 2941 2956 2960 2991 2992 3028 3061", "structure_Å": "Al1 0.00 0.00 1.57; C2 -1.31 -1.94 2.36; H3 -0.89 -1.15 3.05; H4 -2.39 -1.81 2.55; C5 -0.80 -3.28 2.88; H6 0.28 -3.40 2.71; H7 -1.32 -4.12 2.38; H8 -0.99 -3.41 3.96; C9 2.46 2.95 3.07; H10 2.06 3.85 2.58; H11 1.84 2.75 3.96; H12 3.48 3.17 3.40; C13 2.45 1.76 2.12; O14 1.03 1.54 1.72; C15 2.98 0.55 2.78; H16 3.84 0.71 3.44; C17 2.54 -0.73 2.71; C18 3.06 -1.88 3.50; H19 3.32 -2.72 2.83; H20 3.96 -1.59 4.07; H21 2.30 -2.25 4.20; O22 1.46 -1.09 1.88; Ni(s) -0.10 -0.21 -1.07; Al(s) -1.96 0.92 0.12; Al(s) 1.86 -1.45 0.01; Al(s) -1.40 -1.86 0.23; Al(s) 0.63 1.91 -0.10; Al(s) 3.51 2.09 0.28"}}, "notes": ["Whatever has over nine atoms other than H is in a wider cell than the rest. Each energy is taken against its own cell's clean slab."], "doubts": ["Some of these results are doubtful; see the notes after them."], "notes_on_the_results": {"doubts": ["On a rigid slab the saddle has no imaginary mode, so its lowest one is left out of the rates."]}, "run_times": ["a search for a fragment's poses with the learned potential PET-MAD (166 atoms): 1,674 s on 16 vCPUs (AMD EPYC).", "a search for a step's saddles with the learned potential PET-MAD, 2 runs (166 atoms): 3,264 to 3,397 s each on 16 vCPUs (Intel Xeon).", "rev-vdW-DF2 search for a saddle and its ends in our DFT code, with the learned potential PET-MAD choosing the steps, 2 runs (166 atoms): 2,730 to 7,054 s each on 16 vCPUs (AMD EPYC, Intel Xeon).", "rev-vdW-DF2 relaxation of a slab in our DFT code (144 atoms): 128 s on 16 vCPUs (Intel Xeon).", "rev-vdW-DF2 single point on a slab in our DFT code, with a search for lower electronic states, 2 runs (144 atoms): 99 to 707 s each on 16 vCPUs (AMD EPYC, Intel Xeon).", "r²SCAN+rVV10 single point on a slab in our DFT code, with a search for lower electronic states, 2 runs (144 to 166 atoms): 380 to 611 s each on 16 vCPUs (Intel Xeon).", "optB88-vdW single point on a slab in our DFT code, with a search for lower electronic states, 2 runs (144 to 166 atoms): 102 to 175 s each on 16 vCPUs (AMD EPYC, Intel Xeon).", "RPBE single point on a slab in our DFT code, with a search for lower electronic states, 2 runs (144 to 166 atoms): 76 to 125 s each on 16 vCPUs (AMD EPYC, Intel Xeon).", "searches for saddles and their ends with a learned potential, and not DFT (166 atoms): 26 s on one shared H100.", "a run of our DFT code that needed more memory (166 atoms): 1,078 s on 16 vCPUs (Intel Xeon).", "rev-vdW-DF2 single point on a slab in our DFT code, with a search for lower electronic states (166 atoms): 1,097 s on 32 vCPUs (Intel Xeon).", "rev-vdW-DF2 force constants of an adsorbate by finite differences in our DFT code, 4 runs (166 atoms): 1,158 to 3,568 s each on 16 vCPUs (AMD EPYC, Intel Xeon)."]}